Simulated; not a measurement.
{"formula": "HgCd3Te4", "space_group": "P-43m", "property": "point defect", "of": {"defect": "interstitial H"}, "method": {"name": "r²SCAN+rVV10 supercell at one k-point, searched from several starting structures in PBEsol, corrected for its size, and set against HSE06's band edges", "program": "VASP 6.6.1, with our DFT code for the band edges and the permittivity, and pydefect 0.10.1 for the correction", "known_error": "Hydrogen's levels were 0.07 eV from measured ones on average in eight semiconductors; formation energies were 0.5 eV off for Schottky and Frenkel pairs, nearly all in halides, and a like calculation of neutral oxygen vacancies was 0.8 eV off."}, "notes": ["Charges from +1 to −1 were calculated, in a supercell of 48 atoms whose images lie 11.3 Å apart. There, at one mean-value k-point, away from Γ, VASP relaxed ten defect structures with PBEsol, and then, with r²SCAN+rVV10, the best at each charge that the defect held. A relaxation stops, often at its first step in the second functional, once it is predicted to gain under 4 meV more in the first or 8 meV in the second, and that gain is counted. One that runs out of steps may have up to 50 meV left. The size correction (after Kumagai and Oba) uses a static permittivity of 13.2.", "H₂ is taken as no richer than at 1000 K and 1 bar, and all else is at 0 K.", "The remaining notes are on the crystal's structure and ground state.", "The ground state's two gaps alone don't show whether spin–orbit coupling has inverted the bands.", "Without spin–orbit coupling, a narrow gap in r²SCAN+rVV10 of a compound of Sb, Te, Hg or Tl can be too wide as well as too narrow.", "With spin–orbit coupling a gap in r²SCAN+rVV10 is usually too narrow, unless the bands are inverted, so it needn't be nearer the real one than the gap without."], "caution": "Some of these results are doubtful; see the notes after them.", "structure": {"cell": {"a": 6.519}, "sites": [["Hg", "1a", 0, 0, 0], ["Cd", "3c", 0, 0.5, 0.5], ["Te", "4e", 0.2506, 0.2506, 0.2506]], "relaxed_in": "r²SCAN+rVV10", "starting_structure": "an ordered model of a disordered alloy, made by putting other elements into a structure from the Materials Project or the Crystallography Open Database and relaxing it with the learned potential PET-OMat"}, "values": {"host_band_gap_eV": 1.12, "stable_charges": [1, -1], "further_charges_may_be_stable": true, "transition_levels": [{"charges": "+1/-1", "above_valence_band_eV": 1.08, "below_conduction_band_eV": 0.04}], "formation_energy_with_fermi_level_at_valence_band_top_eV": {"+1": 1.08, "-1": 3.24}, "formation_energy_with_fermi_level_in_mid_gap_eV": 1.64, "growth_for_these_energies": {"favours_the_defect": "most", "chemical_potentials_from_elements_at_0_K_eV": {"H": -0.71}, "in_equilibrium_with": ["H₂ gas at 1000 K and 1 bar"]}}, "ground_state": {"method": "r²SCAN+rVV10", "program": "our DFT code", "energy_above_hull_meV_per_atom": 4, "magnetic_order": "none"}, "notes_on_the_results": {"notes": ["Aligned by the mean electrostatic potential, HSE06's valence-band top lies 0.21 eV below r²SCAN+rVV10's, and its conduction-band bottom 0.21 eV above r²SCAN+rVV10's, whose gap is 0.70 eV with the supercell's settings. These values leave out spin–orbit coupling, which narrows the ground state's gap by 0.26 eV. Unless it is said below, a deep level stays put while those edges move, so its depth changes by that edge's shift.", "The level (+1/−1) takes more than one electron at once, but there the charge 0 lies 0.03 eV higher by a hydrogen-like estimate, so near that a negative U isn't shown.", "At a charge of +1, it has 1 Te at 1.68 Å. At a charge of −1, it has 2 Cd at 1.90 to 2.02 Å, and one Cd atom has moved 0.9 Å towards it.", "The level (+1/−1) lies so near the conduction-band bottom that the charge −1 may not be stable. Only its likeliest places were calculated, so a lower one may have been missed. Only the nearest neighbours are listed, so longer bonds may be left out.", "Another form of this crystal is 1 meV per atom lower, so this one may be unstable to a distortion that this supercell can't hold."]}, "run_times": {"this_property": ["Our DFT code, r²SCAN single point, 2 runs (8 atoms): 6 s (32 k-points) and 10 s (128 k-points) on 4 vCPUs (AMD EPYC).", "Our DFT code, r²SCAN single point with band energies, 3 runs (8 atoms, 5×5×5 k-mesh): from 9 s (bands at 2 k-points) to 16 s (bands at 36 k-points) on 4 vCPUs (AMD EPYC), summing to 35 s.", "Our DFT code, HSE06 single point (8 atoms, 54 k-points): 28 s on 16 vCPUs (AMD EPYC).", "Our DFT code, r²SCAN DFPT Γ-point phonons, permittivity and Born charges with their ground state (8 atoms, 128 k-points, 128-point k-mesh for the density and further k-points of its own for the field's response): 70 s on 16 vCPUs (AMD EPYC).", "pydefect, finite-size charge corrections, 15 runs: 2 to 4 s each on 4 vCPUs (AMD EPYC), summing to 41 s.", "Its runs, timed or not, include those on the perfect crystal, and any on an element, but not those behind its hull of competing phases."]}}